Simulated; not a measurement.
{"formula": "Mn3Rh", "space_group": "Immm", "property": "optical response and colour of a metal", "method": {"name": "r²SCAN", "program": "dft", "known_error": "In our tests on 21 metals, its reflectance near 633 nm missed the measured one by 4 percentage points in the median, but by 19 to 28 in copper, TiN and AuAl₂, and in an earlier test by 38 in VN."}, "notes": ["The spectrum is that of independent particles, without local fields or spin–orbit coupling. The free electrons' damping isn't calculated, but taken as 0.1 eV. The transitions between bands are smeared by 0.1 eV, and their lifetimes, which would smooth peaks and dips, are left out.", "A reflectance is a flat surface's at normal incidence, and the colour is that of its mirror reflection in daylight. They and ε are means over polarisations. The film is free-standing and has that mean ε, and the sunlight is AM1.5G. The sphere is far smaller than the wavelength, and a value for a range is a mean over photon energy.", "These are the figures of the magnetic order that is given, and can change much with that order. The plasma energy and colour can be far off if the moments are false.", "The lowest plasmon is taken as the first energy at which ε₁ rises through zero with an ε₂ under 2, or under 5 if that zero is sharp. The strongest peak of energy loss can lie far higher. Over 8 eV ε₁ often grazes zero, so the plasmon can be many eV wide, and another zero could have counted. Its energy hasn't been tested against measurement.", "The remaining notes are on the crystal's structure and ground state.", "r²SCAN can give a metal moments that are too large, or that the real one lacks, and can choose the wrong order.", "r²SCAN's large moments on Mn made several metals' volumes over 5% too large in our tests."], "structure": {"cell": {"a": 3.668, "b": 3.921, "c": 7.801}, "sites": [["Mn", "2a", 0, 0, 0], ["Mn", "4j", 0.5, 0, 0.2442], ["Rh", "2c", 0.5, 0.5, 0]], "relaxed_in": "r²SCAN", "starting_structure": "a calculated one from the Alexandria database"}, "values": {"unscreened_plasma_energy_of_free_electrons_eV": 3.79, "least_unscreened_plasma_energy_over_polarisations_eV": 2.85, "polarisation_of_plasmon_and_onset": "along a", "lowest_plasmon_eV": 10.97, "interband_onset_eV": null, "reflectance_percent": {"450 nm": 53, "550 nm": 58, "633 nm": 58, "650 nm": 58}, "permittivity_at_633_nm": {"ε1": 5.4, "ε2": 33}, "interband_ε2": {"0.5 eV": 32, "0.75 eV": 20, "1 eV": 20, "1.25 eV": 24, "1.5 eV": 26, "2 eV": 32, "3 eV": 19, "5 eV": 8.0}, "colour_CIELAB": {"L*": 80, "a*": 0, "b*": 3, "C*": 3}, "sunlight_absorbed_by_an_opaque_piece_percent": 44, "daylight_through_a_10_nm_film_percent": 16, "width_of_hyperbolic_range_eV": 0.0, "absorption_of_a_small_sphere_in_water_um2_per_um3": {"400 to 700 nm": 11, "700 to 1350 nm": 3.9}, "mean_interband_ε2_from_800_to_2500_nm": 23}, "ground_state": {"method": "r²SCAN", "program": "dft", "energy_above_hull_meV_per_atom": 17, "magnetic_order": "antiferromagnetic"}, "notes_on_the_results": {"notes": ["The free electrons' plasma energy is 3.79 eV (5.0 along a, 3.1 along b and 2.9 along c). The plasmon is given for light polarised along a, where the crystal conducts best. That polarisation's ε₁ first rises through zero at 1.15 eV, but with an ε₂ of 18 that is too damped to count as a plasmon. The lowest zero that is sharp, or has little loss, is the plasmon at 10.97 eV.", "Up to 8 eV, the mean ε₂ of the transitions between bands has local peaks of 33 at 1.9 eV and 4.2 at 7.4 eV. For light polarised along a, the ε₂ of the transitions between bands is already over 1 at 0.3 eV, the lowest energy that is looked at, so no onset is given. A clear window, in which it stays under 1 just above the plasmon, is looked for only where the plasmon lies under 5 eV.", "At 633 nm, by axis, ε is 5.7 + 21i along a, 7.3 + 38i along b and 3.2 + 39i along c. Depending on the polarisation, it reflects 51% along a, 61% along b and 63% along c, a contrast of 11 points by the unrounded values.", "The absorption of a small sphere of it in water has no strong, clear peak between 0.5 and 5 eV, but rises to 65 μm² per μm³ by 5 eV. The sphere's plasmon needs ε₁ near −3.5 and a small ε₂.", "From 2.05 eV to 3.10 eV, ε₁ is negative for one polarisation and positive for another, and that is the widest of several such stretches. But to count as hyperbolic it has to be larger in size than ε₂ in both, and no such range is 0.05 eV wide. Within that stretch it comes nearest at 2.28 eV, where ε is 4.2 + 20i along a, −1.6 + 29i along b and −4.6 + 27i along c.", "The remaining notes are on the crystal's structure and ground state.", "The crystal's relaxation began in space group I4/mmm with 4 atoms in the primitive cell, and didn't keep that symmetry.", "The crystal lies 17 meV per atom above another structure of this formula, a measured one (COD 1523211) in space group Pm-3m."]}, "run_times": {"this_property": ["r²SCAN single point with independent-particle optics (8 atoms, 800 k-points, 400-point k-mesh for the optics, 140 bands, k·p interpolation between the k-points, spin-polarised): 93 s on 16 vCPUs (Intel Xeon)."]}}